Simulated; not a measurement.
{"material": "amorphous La₀.₇Al₀.₃O₁.₅ on 4H-SiC", "family": "amorphous insulators on GaN and silicon carbide", "design": {"channel": "4H-SiC", "host": "La", "guest": "Al", "share": 0.3, "nitrogen": 0}, "what": "one periodic stack of amorphous La₀.₇Al₀.₃O₁.₅ and 4H-SiC(0001), with two interfaces", "formula": "Al11La25C120H24O66Si120", "method": "Quenched from the melt with the learned potential PET-MAD, and partly relaxed in r²SCAN with the channel's inner planes held. The barriers use this stack's line-up, HSE06 edges for the channel, and dielectric-dependent PBE0 edges for the vibrating glass. The channel is two mirrored halves, whose backs are capped with hydrogen and face each other across a gap.", "check_against_measurements": {"summary": "Barriers for holes were compared with 18 photoemission values from three groups, mostly of simple oxides on GaN. A change of insulator within one group's values was 0.63 eV off, against 1.03 eV for predicting no change, but among the metal oxides alone it was hardly better than predicting no change. Barriers for electrons failed the same check (1.6 eV off, no better than no change), and oxynitrides, the interface's own dipole and the other properties are unchecked.", "properties": {"barrier for holes": {"bar": "missed, with an error in a change of 0.63 eV, where 0.5 was allowed and predicting no change gives 1.03", "least_change_taken_as_resolved": "0.65 eV"}}, "failed": {"barrier for electrons": "an error in a change of 1.63 eV, against a bar of 0.50 and 1.60 for predicting no change"}}, "known_limit": "Against 12 measured cases on GaN and SiC, ten of this method's conduction edges were within about 0.8 eV, as often high as low. MgO's was about 3 eV too low, and that of an oxide of Al and Ti 1.5 eV too high. So a change in the barrier for electrons between insulators was no better than predicting none.", "caveats": ["By our own rule, a cell is partly crystallised if its cations' strongest Bragg peak is over half a perfect crystal's. Glassy ones have 0.15 to 0.4 of it, and some lie between.", "The hybrid's gaps of these glasses can miss those of real films by about 2 eV either way. Silica's is 9.9 eV against a measured 8.9 (Afanas'ev and Stesmans, 2000), and MgO's barriers on GaN are 2.3 eV for holes and 0.1 for electrons, against a measured 1.2 and 2.8 (Supardan and colleagues, 2019)."], "quench_ps": 13.8, "partly_crystallised": false, "strongest_bragg_peak_of_the_cations": 0.286, "barriers_ev": {"electrons": 0.206, "holes": 2.163}, "r2scan_gap_at_one_k_point_ev": 1.591, "largest_force_left_ev_angstrom": 0.123, "structure_from_learned_potential": {"lattice_angstrom": [[9.228, 5.328, 0.0], [-9.228, 5.328, 0.0], [0.0, 0.0, 45.533]], "sites_fractional": [["Si", 0.0032, 0.5029, 0.6027], ["Si", 0.1744, 0.8358, 0.6002], ["Si", 0.0024, 0.0011, 0.5995], ["Si", 0.1725, 0.3382, 0.6005], ["Si", 0.3356, 0.668, 0.6022], ["Si", 0.3314, 0.1638, 0.6015], ["Si", 0.5043, 0.5014, 0.6026], ["Si", 0.6687, 0.8374, 0.6029], ["Si", 0.5008, 0.0005, 0.6023], ["Si", 0.6653, 0.3311, 0.6031], ["Si", 0.8382, 0.6716, 0.6038], ["Si", 0.8412, 0.1688, 0.6009], ["C", 0.1692, 0.6664, 0.5877], ["C", 0.338, 0.0026, 0.5869], ["C", 0.1682, 0.1692, 0.5871], ["C", 0.3384, 0.5034, 0.5885], ["C", 0.5012, 0.8343, 0.5884], ["C", 0.5004, 0.3328, 0.5886], ["C", 0.6707, 0.6699, 0.5893], ["C", 0.8348, 0.0003, 0.5873], ["C", 0.6705, 0.1666, 0.5894], ["C", 0.8338, 0.5013, 0.5896], ["C", 0.0043, 0.8344, 0.5883], ["C", 0.0041, 0.3371, 0.5878], ["Si", 0.1671, 0.6663, 0.5464], ["Si", 0.3344, 0.0005, 0.5461], ["Si", 0.167, 0.1673, 0.546], ["Si", 0.3343, 0.5009, 0.5466], ["Si", 0.4999, 0.8333, 0.5468], ["Si", 0.5002, 0.3333, 0.5469], ["Si", 0.6674, 0.6671, 0.5472], ["Si", 0.833, 0.9997, 0.5462], ["Si", 0.667, 0.1666, 0.547], ["Si", 0.833, 0.5003, 0.5474], ["Si", 0.0002, 0.8329, 0.5465], ["Si", 0.0005, 0.3341, 0.5464], ["C", 0.1667, 0.5, 0.5328], ["C", 0.3333, 0.8333, 0.5328], ["C", 0.1667, 1.0, 0.5328], ["C", 0.3333, 0.3333, 0.5328], ["C", 0.5, 0.6667, 0.5328], ["C", 0.5, 0.1667, 0.5328], ["C", 0.6667, 0.5, 0.5328], ["C", 0.8333, 0.8333, 0.5328], ["C", 0.6667, 1.0, 0.5328], ["C", 0.8333, 0.3333, 0.5328], ["C", 0.0, 0.6667, 0.5328], ["C", 0.0, 0.1667, 0.5328], ["Si", 0.1667, 0.5, 0.4913], ["Si", 0.3333, 0.8333, 0.4913], ["Si", 0.1667, 1.0, 0.4913], ["Si", 0.3333, 0.3333, 0.4913], ["Si", 0.5, 0.6667, 0.4913], ["Si", 0.5, 0.1667, 0.4913], ["Si", 0.6667, 0.5, 0.4913], ["Si", 0.8333, 0.8333, 0.4913], ["Si", 0.6667, 1.0, 0.4913], ["Si", 0.8333, 0.3333, 0.4913], ["Si", 0.0, 0.6667, 0.4913], ["Si", 0.0, 0.1667, 0.4913], ["C", 0.1667, 0.6667, 0.4774], ["C", 0.3333, 0.0, 0.4774], ["C", 0.1667, 0.1667, 0.4774], ["C", 0.3333, 0.5, 0.4774], ["C", 0.5, 0.8333, 0.4774], ["C", 0.5, 0.3333, 0.4774], ["C", 0.6667, 0.6667, 0.4774], ["C", 0.8333, 0.0, 0.4774], ["C", 0.6667, 0.1667, 0.4774], ["C", 0.8333, 0.5, 0.4774], ["C", 0.0, 0.8333, 0.4774], ["C", 0.0, 0.3333, 0.4774], ["Si", 0.1667, 0.6667, 0.4359], ["Si", 0.3333, 0.0, 0.4359], ["Si", 0.1667, 0.1667, 0.4359], ["Si", 0.3333, 0.5, 0.4359], ["Si", 0.5, 0.8333, 0.4359], ["Si", 0.5, 0.3333, 0.4359], ["Si", 0.6667, 0.6667, 0.4359], ["Si", 0.8333, 0.0, 0.4359], ["Si", 0.6667, 0.1667, 0.4359], ["Si", 0.8333, 0.5, 0.4359], ["Si", 0.0, 0.8333, 0.4359], ["Si", 0.0, 0.3333, 0.4359], ["C", 1.0, 0.5, 0.4223], ["C", 0.1667, 0.8333, 0.4223], ["C", 0.0, 0.0, 0.4223], ["C", 0.1667, 0.3333, 0.4223], ["C", 0.3333, 0.6667, 0.4223], ["C", 0.3333, 0.1667, 0.4223], ["C", 0.5, 0.5, 0.4223], ["C", 0.6667, 0.8333, 0.4223], ["C", 0.5, 1.0, 0.4223], ["C", 0.6667, 0.3333, 0.4223], ["C", 0.8333, 0.6667, 0.4223], ["C", 0.8333, 0.1667, 0.4223], ["Si", 1.0, 0.5, 0.3807], ["Si", 0.1667, 0.8333, 0.3807], ["Si", 0.0, 0.0, 0.3807], ["Si", 0.1667, 0.3333, 0.3807], ["Si", 0.3333, 0.6667, 0.3807], ["Si", 0.3333, 0.1667, 0.3807], ["Si", 0.5, 0.5, 0.3807], ["Si", 0.6667, 0.8333, 0.3807], ["Si", 0.5, 1.0, 0.3807], ["Si", 0.6667, 0.3333, 0.3807], ["Si", 0.8333, 0.6667, 0.3807], ["Si", 0.8333, 0.1667, 0.3807], ["C", 0.1667, 0.6667, 0.3668], ["C", 0.3333, 0.0, 0.3668], ["C", 0.1667, 0.1667, 0.3668], ["C", 0.3333, 0.5, 0.3668], ["C", 0.5, 0.8333, 0.3668], ["C", 0.5, 0.3333, 0.3668], ["C", 0.6667, 0.6667, 0.3668], ["C", 0.8333, 0.0, 0.3668], ["C", 0.6667, 0.1667, 0.3668], ["C", 0.8333, 0.5, 0.3668], ["C", 0.0, 0.8333, 0.3668], ["C", 0.0, 0.3333, 0.3668], ["H", 0.1667, 0.6667, 0.3433], ["H", 0.3333, 0.0, 0.3433], ["H", 0.1667, 0.1667, 0.3433], ["H", 0.3333, 0.5, 0.3433], ["H", 0.5, 0.8333, 0.3433], ["H", 0.5, 0.3333, 0.3433], ["H", 0.6667, 0.6667, 0.3433], ["H", 0.8333, 0.0, 0.3433], ["H", 0.6667, 0.1667, 0.3433], ["H", 0.8333, 0.5, 0.3433], ["H", 0.0, 0.8333, 0.3433], ["H", 0.0, 0.3333, 0.3433], ["Si", 0.9991, 0.4997, 0.0055], ["Si", 0.1585, 0.8278, 1.0], ["Si", 0.9941, 0.9961, 0.9991], ["Si", 0.168, 0.337, 0.9995], ["Si", 0.3273, 0.6673, 0.0005], ["Si", 0.3277, 0.1628, 0.9972], ["Si", 0.4994, 0.5006, 0.9996], ["Si", 0.6645, 0.8344, 0.9994], ["Si", 0.5015, 0.0014, 0.0003], ["Si", 0.6691, 0.3314, 0.9985], ["Si", 0.8308, 0.67, 0.9981], ["Si", 0.8366, 0.1686, 0.9997], ["C", 0.1646, 0.6675, 0.0157], ["C", 0.3302, 0.9975, 0.0126], ["C", 0.1634, 0.1656, 0.0125], ["C", 0.3334, 0.5024, 0.0138], ["C", 0.4978, 0.8326, 0.0135], ["C", 0.4988, 0.3304, 0.012], ["C", 0.6657, 0.6678, 0.0135], ["C", 0.8309, 0.9999, 0.0138], ["C", 0.6687, 0.1677, 0.0139], ["C", 0.8304, 0.5023, 0.0131], ["C", 0.996, 0.8321, 0.0138], ["C", 0.0006, 0.3332, 0.0148], ["Si", 0.1665, 0.667, 0.0564], ["Si", 0.3326, 0.9999, 0.0546], ["Si", 0.1663, 0.1663, 0.0544], ["Si", 0.3336, 0.5004, 0.0552], ["Si", 0.5, 0.8331, 0.0551], ["Si", 0.4995, 0.3323, 0.0543], ["Si", 0.6669, 0.6672, 0.0549], ["Si", 0.8329, 0.9998, 0.0551], ["Si", 0.6669, 0.1669, 0.0552], ["Si", 0.8326, 0.5008, 0.0553], ["Si", 0.999, 0.8332, 0.0551], ["Si", 0.0002, 0.333, 0.056], ["C", 0.1667, 0.5, 0.069], ["C", 0.3333, 0.8333, 0.069], ["C", 0.1667, 1.0, 0.069], ["C", 0.3333, 0.3333, 0.069], ["C", 0.5, 0.6667, 0.069], ["C", 0.5, 0.1667, 0.069], ["C", 0.6667, 0.5, 0.069], ["C", 0.8333, 0.8333, 0.069], ["C", 0.6667, 1.0, 0.069], ["C", 0.8333, 0.3333, 0.069], ["C", 0.0, 0.6667, 0.069], ["C", 0.0, 0.1667, 0.069], ["Si", 0.1667, 0.5, 0.1106], ["Si", 0.3333, 0.8333, 0.1106], ["Si", 0.1667, 1.0, 0.1106], ["Si", 0.3333, 0.3333, 0.1106], ["Si", 0.5, 0.6667, 0.1106], ["Si", 0.5, 0.1667, 0.1106], ["Si", 0.6667, 0.5, 0.1106], ["Si", 0.8333, 0.8333, 0.1106], ["Si", 0.6667, 1.0, 0.1106], ["Si", 0.8333, 0.3333, 0.1106], ["Si", 0.0, 0.6667, 0.1106], ["Si", 0.0, 0.1667, 0.1106], ["C", 0.1667, 0.6667, 0.1244], ["C", 0.3333, 0.0, 0.1244], ["C", 0.1667, 0.1667, 0.1244], ["C", 0.3333, 0.5, 0.1244], ["C", 0.5, 0.8333, 0.1244], ["C", 0.5, 0.3333, 0.1244], ["C", 0.6667, 0.6667, 0.1244], ["C", 0.8333, 0.0, 0.1244], ["C", 0.6667, 0.1667, 0.1244], ["C", 0.8333, 0.5, 0.1244], ["C", 0.0, 0.8333, 0.1244], ["C", 0.0, 0.3333, 0.1244], ["Si", 0.1667, 0.6667, 0.1659], ["Si", 0.3333, 0.0, 0.1659], ["Si", 0.1667, 0.1667, 0.1659], ["Si", 0.3333, 0.5, 0.1659], ["Si", 0.5, 0.8333, 0.1659], ["Si", 0.5, 0.3333, 0.1659], ["Si", 0.6667, 0.6667, 0.1659], ["Si", 0.8333, 0.0, 0.1659], ["Si", 0.6667, 0.1667, 0.1659], ["Si", 0.8333, 0.5, 0.1659], ["Si", 0.0, 0.8333, 0.1659], ["Si", 0.0, 0.3333, 0.1659], ["C", 1.0, 0.5, 0.1796], ["C", 0.1667, 0.8333, 0.1796], ["C", 0.0, 0.0, 0.1796], ["C", 0.1667, 0.3333, 0.1796], ["C", 0.3333, 0.6667, 0.1796], ["C", 0.3333, 0.1667, 0.1796], ["C", 0.5, 0.5, 0.1796], ["C", 0.6667, 0.8333, 0.1796], ["C", 0.5, 1.0, 0.1796], ["C", 0.6667, 0.3333, 0.1796], ["C", 0.8333, 0.6667, 0.1796], ["C", 0.8333, 0.1667, 0.1796], ["Si", 1.0, 0.5, 0.2212], ["Si", 0.1667, 0.8333, 0.2212], ["Si", 0.0, 0.0, 0.2212], ["Si", 0.1667, 0.3333, 0.2212], ["Si", 0.3333, 0.6667, 0.2212], ["Si", 0.3333, 0.1667, 0.2212], ["Si", 0.5, 0.5, 0.2212], ["Si", 0.6667, 0.8333, 0.2212], ["Si", 0.5, 1.0, 0.2212], ["Si", 0.6667, 0.3333, 0.2212], ["Si", 0.8333, 0.6667, 0.2212], ["Si", 0.8333, 0.1667, 0.2212], ["C", 0.1667, 0.6667, 0.235], ["C", 0.3333, 0.0, 0.235], ["C", 0.1667, 0.1667, 0.235], ["C", 0.3333, 0.5, 0.235], ["C", 0.5, 0.8333, 0.235], ["C", 0.5, 0.3333, 0.235], ["C", 0.6667, 0.6667, 0.235], ["C", 0.8333, 0.0, 0.235], ["C", 0.6667, 0.1667, 0.235], ["C", 0.8333, 0.5, 0.235], ["C", 0.0, 0.8333, 0.235], ["C", 0.0, 0.3333, 0.235], ["H", 0.1667, 0.6667, 0.2585], ["H", 0.3333, 0.0, 0.2585], ["H", 0.1667, 0.1667, 0.2585], ["H", 0.3333, 0.5, 0.2585], ["H", 0.5, 0.8333, 0.2585], ["H", 0.5, 0.3333, 0.2585], ["H", 0.6667, 0.6667, 0.2585], ["H", 0.8333, 0.0, 0.2585], ["H", 0.6667, 0.1667, 0.2585], ["H", 0.8333, 0.5, 0.2585], ["H", 0.0, 0.8333, 0.2585], ["H", 0.0, 0.3333, 0.2585], ["La", 0.4312, 0.6299, 0.9307], ["O", 0.478, 0.853, 0.6873], ["O", 0.0176, 0.312, 0.7453], ["La", 0.419, 0.1308, 0.8635], ["La", 0.5747, 0.6778, 0.6765], ["La", 0.8109, 0.4861, 0.6701], ["La", 0.7666, 0.4815, 0.8473], ["O", 0.1964, 0.8413, 0.6357], ["O", 0.2258, 0.3195, 0.8528], ["O", 0.0706, 0.7049, 0.8434], ["O", 0.2929, 0.9874, 0.8151], ["O", 0.7822, 0.8905, 0.6981], ["O", 0.8082, 0.0503, 0.8374], ["O", 0.1064, 0.437, 0.9071], ["O", 0.9105, 0.9683, 0.7588], ["O", 0.1386, 0.8011, 0.9647], ["La", 0.7845, 0.7817, 0.7999], ["Al", 0.7817, 0.1963, 0.8274], ["O", 0.669, 0.6848, 0.9152], ["O", 0.3046, 0.6713, 0.9652], ["O", 0.5305, 0.8803, 0.906], ["La", 0.9913, 0.8074, 0.8838], ["O", 0.8266, 0.6775, 0.9617], ["Al", 0.0739, 0.7875, 0.7525], ["O", 0.6652, 0.6889, 0.7469], ["Al", 0.625, 0.1137, 0.765], ["La", 0.1574, 0.5048, 0.679], ["O", 0.6905, 0.1523, 0.7278], ["Al", 0.3442, 0.8311, 0.6567], ["O", 0.6566, 0.3196, 0.639], ["La", 0.3807, 0.3045, 0.6741], ["O", 0.9545, 0.3649, 0.8322], ["O", 0.5083, 0.3852, 0.8596], ["O", 0.2079, 0.7718, 0.6861], ["La", 0.1145, 0.1555, 0.7374], ["O", 0.024, 0.9404, 0.8299], ["La", 0.4233, 0.6923, 0.7601], ["O", 0.4975, 0.1792, 0.7661], ["O", 0.4145, 0.5966, 0.87], ["La", 0.427, 0.469, 0.8142], ["O", 0.6121, 0.4583, 0.6978], ["O", 0.2681, 0.2263, 0.7872], ["Al", 0.3247, 0.0954, 0.7834], ["O", 0.2071, 0.0276, 0.8957], ["La", 0.0259, 0.4819, 0.7818], ["La", 0.0533, 0.1642, 0.8224], ["Al", 0.027, 0.1728, 0.6512], ["O", 0.1684, 0.3467, 0.9643], ["O", 0.8488, 0.5304, 0.8973], ["La", 0.0254, 0.5502, 0.9375], ["O", 0.6683, 0.8507, 0.6385], ["O", 0.5123, 0.0075, 0.9647], ["O", 0.4916, 0.9896, 0.6386], ["O", 0.9971, 0.7321, 0.7876], ["La", 0.3172, 0.9466, 0.9317], ["O", 0.0089, 0.5058, 0.6384], ["O", 0.2495, 0.5088, 0.7908], ["O", 0.9584, 0.7827, 0.7233], ["O", 0.8679, 0.1683, 0.6372], ["La", 0.1603, 0.5568, 0.8657], ["O", 0.8537, 0.1801, 0.9644], ["La", 0.3667, 0.9464, 0.7221], ["O", 0.5083, 0.9273, 0.7627], ["La", 0.616, 0.4332, 0.9267], ["La", 0.0766, 0.8991, 0.6724], ["O", 0.0047, 0.0119, 0.6358], ["O", 0.7736, 0.705, 0.8505], ["La", 0.6873, 0.0997, 0.9284], ["Al", 0.8684, 0.3051, 0.727], ["O", 0.8563, 0.4516, 0.7426], ["O", 0.3508, 0.5024, 0.6993], ["O", 0.5038, 0.5069, 0.9642], ["Al", 0.1089, 0.8425, 0.8177], ["Al", 0.3752, 0.4174, 0.8764], ["O", 0.31, 0.1468, 0.9615], ["O", 0.8831, 0.9429, 0.909], ["O", 0.5446, 0.7109, 0.8036], ["O", 0.5303, 0.1718, 0.9078], ["O", 0.1607, 0.7281, 0.904], ["La", 0.7017, 0.0493, 0.6759], ["O", 0.2752, 0.0838, 0.7013], ["O", 0.9024, 0.3371, 0.6897], ["O", 0.8515, 0.6853, 0.6401], ["La", 0.6612, 0.8249, 0.8726], ["O", 0.6688, 0.8377, 0.9631], ["O", 0.9736, 0.9761, 0.9633], ["La", 0.1309, 0.1791, 0.9295], ["O", 0.0767, 0.1777, 0.6873], ["O", 0.6604, 0.5115, 0.7992], ["Al", 0.8228, 0.8345, 0.731], ["O", 0.2018, 0.9757, 0.7569], ["O", 0.3117, 0.1482, 0.6367], ["Al", 0.8056, 0.8236, 0.9418], ["O", 0.7677, 0.2063, 0.789], ["O", 0.1709, 0.3356, 0.6373], ["O", 0.6934, 0.337, 0.963], ["O", 0.3669, 0.3765, 0.9127], ["O", 0.3334, 0.6732, 0.6391], ["La", 0.6452, 0.4468, 0.7487], ["O", 0.1884, 0.7104, 0.749], ["O", 0.503, 0.5017, 0.6385], ["O", 0.6511, 0.2194, 0.8454]]}, "structure_after_r2scan": {"lattice_angstrom": [[9.228, 5.328, 0.0], [-9.228, 5.328, 0.0], [0.0, 0.0, 45.533]], "sites_fractional": [["Si", 0.0002, 0.5009, 0.6031], ["Si", 0.1721, 0.8352, 0.6], ["Si", 0.0008, 0.9999, 0.5996], ["Si", 0.1697, 0.3357, 0.6009], ["Si", 0.3328, 0.6652, 0.6019], ["Si", 0.3314, 0.1636, 0.6015], ["Si", 0.5015, 0.4978, 0.603], ["Si", 0.6666, 0.8354, 0.6028], ["Si", 0.4987, 0.9984, 0.6019], ["Si", 0.6638, 0.3283, 0.6025], ["Si", 0.8353, 0.6685, 0.6039], ["Si", 0.838, 0.1667, 0.6008], ["C", 0.1668, 0.665, 0.5879], ["C", 0.3363, 0.0015, 0.5868], ["C", 0.167, 0.1679, 0.5872], ["C", 0.336, 0.5007, 0.5887], ["C", 0.4992, 0.832, 0.5882], ["C", 0.4996, 0.3317, 0.5884], ["C", 0.668, 0.6675, 0.5896], ["C", 0.8332, 0.9986, 0.5873], ["C", 0.6684, 0.1642, 0.5888], ["C", 0.8321, 0.4995, 0.5895], ["C", 0.0017, 0.8328, 0.5884], ["C", 0.0022, 0.3356, 0.5881], ["Si", 0.1666, 0.6659, 0.5466], ["Si", 0.3343, 0.0005, 0.5461], ["Si", 0.1668, 0.1671, 0.5462], ["Si", 0.3339, 0.5002, 0.5468], ["Si", 0.4996, 0.8329, 0.5468], ["Si", 0.5, 0.3332, 0.5469], ["Si", 0.6669, 0.6666, 0.5474], ["Si", 0.8327, 0.9994, 0.5463], ["Si", 0.6667, 0.1659, 0.5468], ["Si", 0.8329, 0.5001, 0.5474], ["Si", 0.9998, 0.8327, 0.5466], ["Si", 0.0004, 0.334, 0.5466], ["C", 0.1667, 0.5, 0.5328], ["C", 0.3333, 0.8333, 0.5328], ["C", 0.1667, 1.0, 0.5328], ["C", 0.3333, 0.3333, 0.5328], ["C", 0.5, 0.6667, 0.5328], ["C", 0.5, 0.1667, 0.5328], ["C", 0.6667, 0.5, 0.5328], ["C", 0.8333, 0.8333, 0.5328], ["C", 0.6667, 1.0, 0.5328], ["C", 0.8333, 0.3333, 0.5328], ["C", 0.0, 0.6667, 0.5328], ["C", 0.0, 0.1667, 0.5328], ["Si", 0.1667, 0.5, 0.4913], ["Si", 0.3333, 0.8333, 0.4913], ["Si", 0.1667, 1.0, 0.4913], ["Si", 0.3333, 0.3333, 0.4913], ["Si", 0.5, 0.6667, 0.4913], ["Si", 0.5, 0.1667, 0.4913], ["Si", 0.6667, 0.5, 0.4913], ["Si", 0.8333, 0.8333, 0.4913], ["Si", 0.6667, 1.0, 0.4913], ["Si", 0.8333, 0.3333, 0.4913], ["Si", 0.0, 0.6667, 0.4913], ["Si", 0.0, 0.1667, 0.4913], ["C", 0.1667, 0.6667, 0.4774], ["C", 0.3333, 0.0, 0.4774], ["C", 0.1667, 0.1667, 0.4774], ["C", 0.3333, 0.5, 0.4774], ["C", 0.5, 0.8333, 0.4774], ["C", 0.5, 0.3333, 0.4774], ["C", 0.6667, 0.6667, 0.4774], ["C", 0.8333, 0.0, 0.4774], ["C", 0.6667, 0.1667, 0.4774], ["C", 0.8333, 0.5, 0.4774], ["C", 0.0, 0.8333, 0.4774], ["C", 0.0, 0.3333, 0.4774], ["Si", 0.1667, 0.6667, 0.4359], ["Si", 0.3333, 0.0, 0.4359], ["Si", 0.1667, 0.1667, 0.4359], ["Si", 0.3333, 0.5, 0.4359], ["Si", 0.5, 0.8333, 0.4359], ["Si", 0.5, 0.3333, 0.4359], ["Si", 0.6667, 0.6667, 0.4359], ["Si", 0.8333, 0.0, 0.4359], ["Si", 0.6667, 0.1667, 0.4359], ["Si", 0.8333, 0.5, 0.4359], ["Si", 0.0, 0.8333, 0.4359], ["Si", 0.0, 0.3333, 0.4359], ["C", 1.0, 0.5, 0.4223], ["C", 0.1667, 0.8333, 0.4223], ["C", 0.0, 0.0, 0.4223], ["C", 0.1667, 0.3333, 0.4223], ["C", 0.3333, 0.6667, 0.4223], ["C", 0.3333, 0.1667, 0.4223], ["C", 0.5, 0.5, 0.4223], ["C", 0.6667, 0.8333, 0.4223], ["C", 0.5, 1.0, 0.4223], ["C", 0.6667, 0.3333, 0.4223], ["C", 0.8333, 0.6667, 0.4223], ["C", 0.8333, 0.1667, 0.4223], ["Si", 1.0, 0.5, 0.3807], ["Si", 0.1667, 0.8333, 0.3807], ["Si", 0.0, 0.0, 0.3807], ["Si", 0.1667, 0.3333, 0.3807], ["Si", 0.3333, 0.6667, 0.3807], ["Si", 0.3333, 0.1667, 0.3807], ["Si", 0.5, 0.5, 0.3807], ["Si", 0.6667, 0.8333, 0.3807], ["Si", 0.5, 1.0, 0.3807], ["Si", 0.6667, 0.3333, 0.3807], ["Si", 0.8333, 0.6667, 0.3807], ["Si", 0.8333, 0.1667, 0.3807], ["C", 0.1667, 0.6667, 0.3668], ["C", 0.3333, 0.0, 0.3668], ["C", 0.1667, 0.1667, 0.3668], ["C", 0.3333, 0.5, 0.3668], ["C", 0.5, 0.8333, 0.3668], ["C", 0.5, 0.3333, 0.3668], ["C", 0.6667, 0.6667, 0.3668], ["C", 0.8333, 0.0, 0.3668], ["C", 0.6667, 0.1667, 0.3668], ["C", 0.8333, 0.5, 0.3668], ["C", 0.0, 0.8333, 0.3668], ["C", 0.0, 0.3333, 0.3668], ["H", 0.1667, 0.6667, 0.3433], ["H", 0.3333, 0.0, 0.3433], ["H", 0.1667, 0.1667, 0.3433], ["H", 0.3333, 0.5, 0.3433], ["H", 0.5, 0.8333, 0.3433], ["H", 0.5, 0.3333, 0.3433], ["H", 0.6667, 0.6667, 0.3433], ["H", 0.8333, 0.0, 0.3433], ["H", 0.6667, 0.1667, 0.3433], ["H", 0.8333, 0.5, 0.3433], ["H", 0.0, 0.8333, 0.3433], ["H", 0.0, 0.3333, 0.3433], ["Si", 0.0009, 0.5023, 0.0099], ["Si", 0.1576, 0.8288, 0.0], ["Si", 0.9974, 0.9985, 0.0002], ["Si", 0.1671, 0.3375, 0.9982], ["Si", 0.3334, 0.6697, 0.0009], ["Si", 0.3312, 0.1641, 0.9975], ["Si", 0.4975, 0.4969, 0.9999], ["Si", 0.6644, 0.832, 0.9989], ["Si", 0.4993, 0.9988, 0.9994], ["Si", 0.6693, 0.3314, 0.9993], ["Si", 0.8308, 0.6717, 0.9978], ["Si", 0.831, 0.1643, 0.9993], ["C", 0.1671, 0.6682, 0.0155], ["C", 0.3299, 0.9969, 0.0126], ["C", 0.1664, 0.1691, 0.0125], ["C", 0.332, 0.5008, 0.0136], ["C", 0.5008, 0.8342, 0.0139], ["C", 0.5007, 0.3307, 0.0128], ["C", 0.6644, 0.6659, 0.0133], ["C", 0.8307, 0.9991, 0.0136], ["C", 0.6664, 0.1658, 0.0136], ["C", 0.8329, 0.5037, 0.0129], ["C", 0.9957, 0.8321, 0.0142], ["C", 0.9984, 0.3326, 0.0138], ["Si", 0.1677, 0.6678, 0.0568], ["Si", 0.3325, 0.9999, 0.0544], ["Si", 0.1674, 0.1675, 0.0543], ["Si", 0.3335, 0.4998, 0.0549], ["Si", 0.5009, 0.8335, 0.0551], ["Si", 0.4996, 0.3318, 0.0545], ["Si", 0.6666, 0.6673, 0.0547], ["Si", 0.8319, 0.9992, 0.0549], ["Si", 0.6657, 0.1656, 0.0549], ["Si", 0.8323, 0.5011, 0.0559], ["Si", 0.9988, 0.8334, 0.0551], ["Si", 0.9999, 0.3321, 0.0561], ["C", 0.1667, 0.5, 0.069], ["C", 0.3333, 0.8333, 0.069], ["C", 0.1667, 1.0, 0.069], ["C", 0.3333, 0.3333, 0.069], ["C", 0.5, 0.6667, 0.069], ["C", 0.5, 0.1667, 0.069], ["C", 0.6667, 0.5, 0.069], ["C", 0.8333, 0.8333, 0.069], ["C", 0.6667, 1.0, 0.069], ["C", 0.8333, 0.3333, 0.069], ["C", 0.0, 0.6667, 0.069], ["C", 0.0, 0.1667, 0.069], ["Si", 0.1667, 0.5, 0.1106], ["Si", 0.3333, 0.8333, 0.1106], ["Si", 0.1667, 1.0, 0.1106], ["Si", 0.3333, 0.3333, 0.1106], ["Si", 0.5, 0.6667, 0.1106], ["Si", 0.5, 0.1667, 0.1106], ["Si", 0.6667, 0.5, 0.1106], ["Si", 0.8333, 0.8333, 0.1106], ["Si", 0.6667, 1.0, 0.1106], ["Si", 0.8333, 0.3333, 0.1106], ["Si", 0.0, 0.6667, 0.1106], ["Si", 0.0, 0.1667, 0.1106], ["C", 0.1667, 0.6667, 0.1244], ["C", 0.3333, 0.0, 0.1244], ["C", 0.1667, 0.1667, 0.1244], ["C", 0.3333, 0.5, 0.1244], ["C", 0.5, 0.8333, 0.1244], ["C", 0.5, 0.3333, 0.1244], ["C", 0.6667, 0.6667, 0.1244], ["C", 0.8333, 0.0, 0.1244], ["C", 0.6667, 0.1667, 0.1244], ["C", 0.8333, 0.5, 0.1244], ["C", 0.0, 0.8333, 0.1244], ["C", 0.0, 0.3333, 0.1244], ["Si", 0.1667, 0.6667, 0.1659], ["Si", 0.3333, 0.0, 0.1659], ["Si", 0.1667, 0.1667, 0.1659], ["Si", 0.3333, 0.5, 0.1659], ["Si", 0.5, 0.8333, 0.1659], ["Si", 0.5, 0.3333, 0.1659], ["Si", 0.6667, 0.6667, 0.1659], ["Si", 0.8333, 0.0, 0.1659], ["Si", 0.6667, 0.1667, 0.1659], ["Si", 0.8333, 0.5, 0.1659], ["Si", 0.0, 0.8333, 0.1659], ["Si", 0.0, 0.3333, 0.1659], ["C", 1.0, 0.5, 0.1796], ["C", 0.1667, 0.8333, 0.1796], ["C", 0.0, 0.0, 0.1796], ["C", 0.1667, 0.3333, 0.1796], ["C", 0.3333, 0.6667, 0.1796], ["C", 0.3333, 0.1667, 0.1796], ["C", 0.5, 0.5, 0.1796], ["C", 0.6667, 0.8333, 0.1796], ["C", 0.5, 1.0, 0.1796], ["C", 0.6667, 0.3333, 0.1796], ["C", 0.8333, 0.6667, 0.1796], ["C", 0.8333, 0.1667, 0.1796], ["Si", 1.0, 0.5, 0.2212], ["Si", 0.1667, 0.8333, 0.2212], ["Si", 0.0, 0.0, 0.2212], ["Si", 0.1667, 0.3333, 0.2212], ["Si", 0.3333, 0.6667, 0.2212], ["Si", 0.3333, 0.1667, 0.2212], ["Si", 0.5, 0.5, 0.2212], ["Si", 0.6667, 0.8333, 0.2212], ["Si", 0.5, 1.0, 0.2212], ["Si", 0.6667, 0.3333, 0.2212], ["Si", 0.8333, 0.6667, 0.2212], ["Si", 0.8333, 0.1667, 0.2212], ["C", 0.1667, 0.6667, 0.235], ["C", 0.3333, 0.0, 0.235], ["C", 0.1667, 0.1667, 0.235], ["C", 0.3333, 0.5, 0.235], ["C", 0.5, 0.8333, 0.235], ["C", 0.5, 0.3333, 0.235], ["C", 0.6667, 0.6667, 0.235], ["C", 0.8333, 0.0, 0.235], ["C", 0.6667, 0.1667, 0.235], ["C", 0.8333, 0.5, 0.235], ["C", 0.0, 0.8333, 0.235], ["C", 0.0, 0.3333, 0.235], ["H", 0.1667, 0.6667, 0.2585], ["H", 0.3333, 0.0, 0.2585], ["H", 0.1667, 0.1667, 0.2585], ["H", 0.3333, 0.5, 0.2585], ["H", 0.5, 0.8333, 0.2585], ["H", 0.5, 0.3333, 0.2585], ["H", 0.6667, 0.6667, 0.2585], ["H", 0.8333, 0.0, 0.2585], ["H", 0.6667, 0.1667, 0.2585], ["H", 0.8333, 0.5, 0.2585], ["H", 0.0, 0.8333, 0.2585], ["H", 0.0, 0.3333, 0.2585], ["La", 0.3732, 0.5663, 0.9303], ["O", 0.467, 0.8454, 0.6857], ["O", 0.9822, 0.2634, 0.7458], ["La", 0.3843, 0.0505, 0.8624], ["La", 0.5574, 0.6689, 0.6752], ["La", 0.7907, 0.4711, 0.6706], ["La", 0.7151, 0.4069, 0.8479], ["O", 0.1922, 0.8426, 0.6356], ["O", 0.1722, 0.242, 0.8545], ["O", 0.0386, 0.6246, 0.8427], ["O", 0.2571, 0.9201, 0.8144], ["O", 0.771, 0.8579, 0.6994], ["O", 0.763, 0.9688, 0.8338], ["O", 0.9517, 0.2678, 0.906], ["O", 0.885, 0.913, 0.7606], ["O", 0.1319, 0.7957, 0.9654], ["La", 0.7486, 0.7184, 0.7998], ["Al", 0.7454, 0.1231, 0.8256], ["O", 0.6141, 0.6189, 0.9137], ["O", 0.3218, 0.6809, 0.9659], ["O", 0.4949, 0.8221, 0.9049], ["La", 0.9419, 0.7379, 0.8838], ["O", 0.8181, 0.6711, 0.9618], ["Al", 0.0441, 0.7263, 0.751], ["O", 0.6421, 0.6388, 0.7476], ["Al", 0.596, 0.0641, 0.7632], ["La", 0.1412, 0.5017, 0.6805], ["O", 0.665, 0.1283, 0.7266], ["Al", 0.336, 0.8252, 0.6555], ["O", 0.6549, 0.3121, 0.6381], ["La", 0.3534, 0.2877, 0.6755], ["O", 0.9227, 0.2828, 0.8306], ["O", 0.4606, 0.3073, 0.8613], ["O", 0.1932, 0.7551, 0.6845], ["La", 0.0781, 0.1087, 0.738], ["O", 0.9876, 0.8616, 0.8321], ["La", 0.3958, 0.6403, 0.7566], ["O", 0.46, 0.1192, 0.7662], ["O", 0.3625, 0.5201, 0.8665], ["La", 0.3842, 0.4129, 0.8139], ["O", 0.5834, 0.4136, 0.6991], ["O", 0.2292, 0.1633, 0.7881], ["Al", 0.2862, 0.033, 0.7834], ["O", 0.1805, 0.914, 0.8917], ["La", 0.9992, 0.4286, 0.7838], ["La", 0.0136, 0.084, 0.8221], ["Al", 0.0181, 0.1685, 0.6515], ["O", 0.155, 0.3501, 0.9625], ["O", 0.8376, 0.4771, 0.8948], ["La", 0.9467, 0.4308, 0.9378], ["O", 0.666, 0.8476, 0.6386], ["O", 0.5076, 0.9984, 0.9637], ["O", 0.4872, 0.9845, 0.6382], ["O", 0.9728, 0.6699, 0.7868], ["La", 0.2989, 0.8614, 0.9307], ["O", 0.0006, 0.5018, 0.639], ["O", 0.224, 0.4539, 0.7868], ["O", 0.9314, 0.7314, 0.7218], ["O", 0.8605, 0.1645, 0.6372], ["La", 0.085, 0.4493, 0.8682], ["O", 0.8429, 0.1751, 0.9636], ["La", 0.3405, 0.9157, 0.7219], ["O", 0.4881, 0.8786, 0.7579], ["La", 0.5263, 0.3296, 0.9306], ["La", 0.0514, 0.8763, 0.6719], ["O", 0.0023, 0.0103, 0.636], ["O", 0.7295, 0.635, 0.8516], ["La", 0.6737, 0.0413, 0.9259], ["Al", 0.8458, 0.2776, 0.7272], ["O", 0.8362, 0.4187, 0.7456], ["O", 0.3409, 0.5068, 0.7017], ["O", 0.489, 0.4876, 0.9645], ["Al", 0.0765, 0.7697, 0.8184], ["Al", 0.3287, 0.3448, 0.8754], ["O", 0.3324, 0.1626, 0.9618], ["O", 0.8443, 0.8827, 0.9098], ["O", 0.5126, 0.6538, 0.8048], ["O", 0.5021, 0.1091, 0.9078], ["O", 0.1539, 0.5868, 0.9113], ["La", 0.6901, 0.038, 0.675], ["O", 0.2442, 0.0608, 0.7023], ["O", 0.8859, 0.3257, 0.6905], ["O", 0.8459, 0.678, 0.6403], ["La", 0.5998, 0.7446, 0.8689], ["O", 0.6631, 0.8278, 0.9624], ["O", 0.987, 0.9871, 0.9651], ["La", 0.0685, 0.1394, 0.9289], ["O", 0.0589, 0.1678, 0.6878], ["O", 0.6184, 0.448, 0.8001], ["Al", 0.7991, 0.7847, 0.7316], ["O", 0.1674, 0.9164, 0.7562], ["O", 0.3157, 0.1515, 0.6367], ["Al", 0.7441, 0.7533, 0.9386], ["O", 0.7325, 0.1513, 0.7882], ["O", 0.1647, 0.3302, 0.6379], ["O", 0.6964, 0.3411, 0.9636], ["O", 0.3053, 0.3179, 0.9123], ["O", 0.3288, 0.6681, 0.6388], ["La", 0.6141, 0.3904, 0.7493], ["O", 0.1647, 0.6574, 0.745], ["O", 0.4974, 0.4925, 0.639], ["O", 0.6199, 0.1479, 0.8455]]}, "definitions": "The barrier for holes is the channel's valence edge less the insulator's, and that for electrons is the insulator's conduction edge less the channel's. By our own rule, the glass's valence edge passes over one filled level for every 20 anions, which in oxides usually puts it 0.2 to 0.7 eV under the highest, and with nitrogen can put it further. Its conduction edge passes over up to as many empty levels that are spread over fewer than ten atoms.", "run_times": ["r²SCAN and HSE06 on the channel's crystal (8 atoms): 8 s on 16 vCPUs (Intel Xeon).", "melt, quench and vibrations of the glass with PET-MAD, 6 runs (100 atoms): 1,392 to 1,941 s each on 4 vCPUs (AMD EPYC).", "r²SCAN relaxation of the glass in the DFT code, 6 runs (100 atoms): 110 to 1,092 s each on 16 vCPUs (AMD EPYC, Intel Xeon).", "levels of the glass in the DFT code, once with HSE06 and twice with dielectric-dependent PBE0, 6 runs (100 atoms): 223 to 820 s each on 16 vCPUs (AMD EPYC, Intel Xeon).", "melt and quench of the insulator on the channel with PET-MAD, 10 runs (270 atoms): 967 to 1,431 s each on 16 vCPUs (AMD EPYC).", "r²SCAN relaxation of the stack in the DFT code, 10 runs (366 atoms): 293 to 808 s each on 16 vCPUs (AMD EPYC, Intel Xeon)."]}